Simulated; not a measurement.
{"formula": "Ca2MnPd4As3", "space_group": "P-4m2", "property": "altermagnetism and spin splitting", "method": {"name": "r²SCAN", "program": "dft", "known_error": "Its classing of a given order agreed with a second analysis for all 137 antiferromagnets in our tests, so it is as sure as the calculated order and structure."}, "notes": ["In the calculated order, spins are opposed in all of the Mn–Mn pairs at 4.16 Å and in none at 5.88 Å. The real crystal's pattern can be another.", "The remaining notes are on the crystal's structure and ground state.", "r²SCAN can give a metal moments that are too large, or that the real one lacks, and can choose the wrong order."], "values": {"is_altermagnet": false, "largest_spin_moment_within_a_sphere_μB": 4.16}, "structure": {"cell": {"a": 4.16, "c": 10.873}, "sites": [["Ca", "2g", 0, 0.5, 0.2627], ["Mn", "1a", 0, 0, 0], ["Pd", "1c", 0.5, 0.5, 0.5], ["Pd", "1d", 0, 0, 0.5], ["Pd", "2g", 0, 0.5, 0.8581], ["As", "1b", 0.5, 0.5, 0], ["As", "2g", 0, 0.5, 0.6354]], "relaxed_in": "r²SCAN", "starting_structure": "a calculated one from the Alexandria database"}, "ground_state": {"method": "r²SCAN", "program": "dft", "energy_above_hull_meV_per_atom": 79, "magnetic_order": "antiferromagnetic"}, "notes_on_the_results": {"notes": ["It isn't an altermagnet, since a translation takes one spin's atoms to the other's, which makes the two spins' bands the same at every k-point. None of the orders that were searched is one."]}}